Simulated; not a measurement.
{"formula": "MgHfN2", "space_group": "Pnma", "property": "band gap", "method": {"name": "HSE06, without phonons or spin–orbit coupling, but for the values that name the coupling", "program": "dft", "known_error": "In our tests on 150 semiconductors to which it gave 1 to 4 eV, HSE06 missed the measured gap by 0.3 eV on average, and was up to about 1 eV too narrow in ionic ones."}, "notes": ["HSE06's band edges were sought on its k-mesh, at points where the ground state's bands lie at or near their edges, and where its own levels pointed to a narrower gap. So a place that symmetry doesn't fix is usually taken from those bands, and is only rough.", "The change that spin–orbit coupling makes to the gap is from HSE06 made self-consistent with it.", "Coordinates of k are in the reciprocal axes of the conventional cell."], "structure": {"cell": {"a": 6.368, "b": 4.419, "c": 7.386}, "sites": [["Mg", "4c", 0.0783, 0.25, 0.1187], ["Hf", "4c", 0.0878, 0.25, 0.6304], ["N", "4c", 0.4157, 0.25, 0.632], ["N", "4c", 0.4206, 0.25, 0.1152]], "relaxed_in": "r²SCAN", "starting_structure": "a calculated one from the Alexandria database"}, "values": {"band_gap_eV": 2.64, "gap_type": "indirect", "valence_top_at": "Γ", "conduction_bottom_at": "near k = (0, 0, 0.25)", "least_direct_gap_eV": 2.73, "least_direct_gap_at": "near k = (0, 0, 0.1)", "band_gap_with_spin_orbit_eV": 2.64, "least_direct_gap_with_spin_orbit_eV": 2.73}, "ground_state": {"method": "r²SCAN", "program": "dft", "energy_above_hull_meV_per_atom": 49, "band_gap_eV": 1.98, "band_gap_with_spin_orbit_eV": 1.98, "magnetic_order": "none"}, "notes_on_the_results": {"notes": ["At their nearest, the two edges' k-points lie 0.21 Å⁻¹ apart.", "The remaining notes are on the crystal's structure and ground state.", "The crystal lies 49 meV per atom above another structure of this formula, one built by analogy with a form of MgZrN₂, in space group I4_1/amd."]}, "run_times": {"this_property": ["HSE06 single point with band energies, 2 runs (16 atoms): 25 s (54 k-points, bands at 3 k-points) and 42 s (24 k-points, bands at 2 k-points) on 16 vCPUs.", "HSE06+SOC single point with band energies (16 atoms, 24 k-points, bands at 2 k-points): 68 s on 32 vCPUs (AMD EPYC).", "Together these used 54 vCPU-minutes."]}}